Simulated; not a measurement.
{"formula": "CuRhF5", "space_group": "C2/c", "property": "magnetic ordering temperature, exchange couplings and magnons", "method": {"name": "r²SCAN+U+rVV10 (U = 3 eV on Cu) fit to collinear orders' energies, with a classical Monte Carlo", "program": "The DFT code and UppASD 6.0.2", "known_error": "Our tests had too few crystals with such spins to give its error."}, "notes": ["These values belong to the calculated collinear order, which may well not be the real one, and another order would have others.", "The couplings are from the energies of collinear orders, with the relaxed crystal held. 16 runs were made, in cells of up to 28 atoms. The k-meshes have 30 to 63 points.", "The Curie–Weiss temperature is much rougher than an ordering temperature, and can have the wrong sign where couplings compete.", "With the same couplings, quantum spins S would have mean-field and Curie–Weiss temperatures (S + 1)/S times as large as these classical ones.", "With a U the couplings and magnons may still be too strong. Classical spins order too low, which can hide that in the temperature.", "The remaining notes are on the crystal's structure and ground state.", "In our tests on five chlorides and bromides, the gap in r²SCAN with a U was up to 1.5 eV too narrow. We have tested no fluoride, whose gap may be several eV too narrow.", "r²SCAN+U+rVV10 can choose the wrong magnetic order, or give one to a crystal that really has none.", "Where Cu is beyond divalent, the gap and the moments can be false: r²SCAN with a U gave both to LaCuO₃, whose films are paramagnetic metals (Wang et al., arXiv:2504.07369, 2025)."], "caution": "Some of these results are doubtful; see the notes after them.", "structure": {"cell": {"a": 5.656, "b": 8.923, "c": 7.09, "beta": 105.01}, "sites": [["Cu", "4e", 0, 0.46, 0.25], ["Rh", "4a", 0, 0, 0], ["F", "4e", 0, 0.097, 0.25], ["F", "8f", 0.1712, 0.4051, 0.953], ["F", "8f", 0.2161, 0.1597, 0.6439]], "relaxed_in": "r²SCAN+U+rVV10 (U = 3 eV on Cu)", "starting_structure": "a calculated one from the Alexandria database"}, "values": {"curie_temperature_K": null}, "ground_state": {"method": "r²SCAN+U+rVV10", "program": "dft", "energy_above_hull_meV_per_atom": 134, "magnetic_order": "ferromagnetic", "kind_of_order_is_decided_in_this_method": false}, "notes_on_the_results": {"notes": ["Without a U, this fit gave KCuF₃ five times its measured temperature, so with spins on Cu none of the figures below is given as a value.", "They are fitted to E = −Σ J e·e over pairs of unit vectors, so a positive J favours parallel spins. There are 7 couplings, out to 7.1 Å, which take in those of longer bonds. Of the couplings, 1 is too small to tell from none, and taken as none. The fit has no separate term for one bond within that reach, at 6.49 Å, so its coupling is either missing or taken in by others. The fit misses the energies by 0.00 meV per spin, where those energies span 0.44 meV per spin. The spins are Cu 1.0 μB, by the orders' net moments. One of the orders lies 0.21 meV per spin below the calculated order.", "The chief couplings in meV, each with the first atom's number of such neighbours: Cu–Cu +0.12 (2 at 3.62 Å), 0.00 (4 at 5.28 Å), +0.01 (2 at 5.42 Å), −0.01 (2 at 5.66 Å), −0.10 (2 at 5.89 Å), 0.00 (2 at 6.31 Å).", "All of one atom's couplings add up to: Cu +0.04 meV.", "Cooled in UppASD, the model ends in a spiral or canted state, 0.21 meV per spin below this order. That gain is 91.7% of the cooled state's energy. In that state the Cu–Cu pairs at 5.66 Å that are parallel in this order have a mean cosine of −1.00, and the Cu–Cu pairs at 5.89 Å that are parallel in this order have a mean cosine of −1.00.", "In a classical Monte Carlo (UppASD) the cooled state orders at 0.76 K, against 1.8 K in mean field. That state isn't the collinear order that was calculated. In one direction its order has next to no stiffness, since its layers or chains are hardly coupled or since couplings cancel, and a lone layer or chain of such spins never quite orders. So the Monte Carlo's figure is only an estimate: the temperature at which the order spreads across the finite sample that was simulated, or across one of its layers. Whether and where the real crystal orders would depend on its anisotropy and on quantum fluctuations, which are left out. The Curie–Weiss temperature is +0.15 K for these classical spins.", "The remaining notes are on the crystal's structure and ground state.", "The magnetic order is undecided, since the lowest states are too close to rank with confidence."]}, "run_times": {"this_property": ["r²SCAN+U+rVV10 single point, 2 runs (14 atoms, 63 k-points, spin-polarised): 27 to 34 s each on 4 vCPUs (AMD EPYC).", "r²SCAN+U+rVV10 single point, 14 runs (28 atoms, spin-polarised): from 12 s (30 k-points) to 22 s (36 k-points) on 16 vCPUs, summing to 4.0 min.", "UppASD, classical Heisenberg Monte Carlo temperature scan with the model's ground state (2 spins and 14 couplings per cell, supercells of some thousands of spins): 73 s on 16 vCPUs (AMD EPYC).", "Together these used 88 vCPU-minutes."]}}